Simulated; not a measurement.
{"material": "amorphous HfSiO₄", "defect": "interstitial Ni", "method": "These results are calculated by density functional theory, in the hybrid HSE06 unless a key names another functional. The film is modelled by 6 periodic cells, with no surface, which were chosen from 8 for a low energy, a wide gap and few dangling bonds. First the learned potential PET-MAD-S 1.6 quenched them from the melt at about 70 K/ps, with springs to keep hot anions from pairing. r²SCAN then aged each by keeping whichever of over 100 local disturbances lowered it, and r²SCAN+rVV10 relaxed it to zero stress. Plain r²SCAN then relaxed its atoms once more. Each site is a random hollow of a cell. The film only relaxes about the defect, and isn't melted or annealed with it, so an impurity that was there during growth may be bonded otherwise. The search can move the defect by a bond or more, and to another place at each charge. Our plane-wave PAW DFT code relaxed each charge at fixed volume and spin, first in r²SCAN (500 eV) from distorted starts and from the neighbouring charges' structures, and then in HSE06 (450 eV) from the best of those, at Γ. Spin–orbit coupling and zero-point motion are left out. Charged cells have Kumagai and Oba's correction, and vertical levels that of Gake et al., both in our own code, with the film's dielectric constants from perturbation theory in r²SCAN, at Γ in one to three of its cells.", "known_error": "In our tests, mostly on vacancies, H and main-group guests in oxides and nitrides, a site's thermodynamic level in HSE06 moved by 0.05 eV in VASP at the same structures (root mean square), by 0.2 in a cell four times as large, and by 0.2 with 60% more starts, which moved a mean of six sites by 0.1. Most hardly moved, and a few by 1 eV or more. Those starts moved HSE06's vertical levels by 0.4 eV, and formation energies in both HSE06 and r²SCAN by 0.2, apart from two sites in Si₃N₄. Where we compared them, HSE06's gaps of such cells lay from about 1.5 eV under measured ones (SiO₂ and AlN) to about 1 over (Nb₂O₅), so whether a level near an edge is in a real film's gap isn't settled.", "check_against_measurements": "In HSE06, eleven vertical levels in amorphous oxides were 0.9 eV from measured absorption, photoemission and detrapping energies (root mean square), which misses our bar of 0.6, though an absorption also has the attraction that these leave out. The error in a change was 1.2 eV, against 2.1 for predicting none. HSE06's thermodynamic levels in two silicate glasses failed against redox potentials in melts: under 80% of pairs were in order, and changes were worse than predicting none. A melt compensates each charge and these cells don't, and the errors follow the defect's charge, by about 1 eV for each unit.", "definitions": "A level is the Fermi level at which two relaxed charges are equal in energy, whatever barrier lies between them. A vertical level keeps the atoms of its first charge, and has no attraction between electron and hole. Each method's edges are its own highest filled and lowest empty levels of the same cell with nothing added. They can be tail states, and they and the film's own traps can lie on the miscoordinated atoms that a fast quench leaves. U is the level at which a charge gains an electron less that at which it loses one. It is given only at sites where every carrier is on or beside the defect, and the spin on the Ni changes in both steps with no bond between anions made or broken, so its mean needn't be the difference of the mean levels. A carrier counts as spread if under about half of it lies in a sphere of 15 atoms' volume. So small a cell can't hold a shallow, hydrogen-like state. A state with no unpaired electron is spin-restricted. Each method has its own state of each charge, which is the lowest that it found, except that one with a spread carrier has to be 0.7 eV lower to count, and one with a carrier trapped elsewhere 0.5 eV. Charges that weren't tried can be lower, as the film itself can trap further carriers. A bond is any contact within 0.45 Å of the covalent radii's sum that no third atom bridges at over 80°. Formation energies have the Fermi level at the method's own valence edge, and exchange atoms with fcc Ni. They leave out what the glass itself gained, where undoing the defect shows a gain. If the Ni held all the change, its formal valence would be the charge. An atom's spin or share is that in its Voronoi cell.", "charges_tried": ["+3", "+2", "+1", "0"], "charges_left_out_as_too_large_for_the_cell": ["+4"], "site": "4 of 6", "place_angstrom": [3.42, 4.74, 6.88], "the_host_cells_atoms_by_number_of_bonds_in_r2scan": {"Hf": {"5": 4, "6": 9, "7": 5}, "O": {"2": 37, "3": 33, "4": 2}, "Si": {"4": 18}}, "structure_before_relaxing_made_from_the_r2scan_host": {"lattice_angstrom": [[11.671, 0.136, -0.065], [0.136, 11.793, 0.113], [-0.066, 0.114, 11.023]], "positions_angstrom": {"Hf1": [11.41, 11.2, 8.56], "Hf2": [4.65, 9.94, 5.41], "Hf3": [6.62, 8.73, 2.95], "Hf4": [5.67, 0.86, 3.98], "Hf5": [9.27, 8.8, 1.05], "Hf6": [10.23, 3.2, 1.16], "Hf7": [3.83, 8.27, 1.97], "Hf8": [5.29, 6.45, 5.55], "Hf9": [5.61, 5.52, 9.22], "Hf10": [6.31, 8.98, 8.08], "Hf11": [10.28, 2.3, 8.36], "Hf12": [6.39, 11.01, 0.47], "Hf13": [8.24, 10.66, 5.15], "Hf14": [5.71, 2.35, 0.66], "Hf15": [7.97, 11.83, 8.65], "Hf16": [9.15, 7.39, 5.7], "Hf17": [7.79, 4.68, 6.71], "Hf18": [9.25, 2.15, 4.93], "O19": [7.54, 10.64, 6.95], "O20": [0.67, 1.09, 8.43], "O21": [11.48, 3.58, 7.49], "O22": [1.17, 6.86, 9.68], "O23": [1.81, 2.32, 6.34], "O24": [0.93, 4.69, 5.54], "O25": [10.71, 7.82, 8.32], "O26": [3.38, 10.98, 4.02], "O27": [9.76, 3.53, 10.1], "O28": [8.96, 8.13, 10.3], "O29": [9.8, 1.26, 1.34], "O30": [9.29, 5.88, 3.7], "O31": [0.27, 10.84, 6.74], "O32": [4.72, 10.29, 7.57], "O33": [9.98, 5.2, 1.3], "O34": [6.14, 0.87, 2.03], "O35": [3.28, 0.73, 7.89], "O36": [2.2, 9.01, 2.75], "O37": [5.1, 0.8, 10.74], "O38": [0.75, 9.47, 9.25], "O39": [7.55, 3.04, 0.27], "O40": [1.28, 7.79, 7.23], "O41": [2.63, 3.85, 2.88], "O42": [7.49, 4.55, 8.91], "O43": [5.82, 8.44, 6.19], "O44": [0.48, 3.04, 1.47], "O45": [7.77, 3.82, 4.8], "O46": [8.24, 8.19, 7.69], "O47": [6.71, 10.28, 9.63], "O48": [8.19, 11.91, 10.83], "O49": [2.85, 3.02, 0.34], "O50": [10.01, 11.86, 4.85], "O51": [3.21, 7.4, 0.32], "O52": [4.95, 3.49, 9.88], "O53": [6.02, 0.78, 8.04], "O54": [11.15, 2.63, 5.03], "O55": [9.58, 10.19, 8.83], "O56": [1.72, 5.28, 0.78], "O57": [2.62, 9.2, 5.48], "O58": [9.0, 2.96, 6.75], "O59": [11.02, 7.04, 5.2], "O60": [4.76, 8.36, 3.94], "O61": [8.16, 2.05, 8.95], "O62": [5.77, 5.23, 7.15], "O63": [3.35, 5.34, 9.81], "O64": [4.64, 2.51, 4.15], "O65": [10.49, 0.72, 9.95], "O66": [5.55, 7.44, 8.97], "O67": [5.17, 9.63, 1.46], "O68": [9.67, 0.57, 7.51], "O69": [6.45, 5.68, 0.0], "O70": [5.45, 6.95, 2.13], "O71": [7.2, 4.95, 2.42], "O72": [1.85, 6.92, 4.72], "O73": [10.32, 10.45, 0.78], "O74": [4.59, 5.15, 4.21], "O75": [0.56, 10.4, 4.23], "O76": [7.75, 9.99, 1.79], "O77": [9.26, 3.27, 3.03], "O78": [0.17, 5.55, 3.18], "O79": [9.28, 5.81, 6.89], "O80": [6.27, 10.54, 4.17], "O81": [7.31, 6.32, 5.37], "O82": [7.77, 7.42, 1.72], "O83": [2.49, 3.04, 8.75], "O84": [10.49, 7.73, 2.14], "O85": [10.0, 9.55, 5.61], "O86": [8.04, 8.71, 4.37], "O87": [7.51, 0.94, 4.7], "O88": [4.97, 3.69, 1.9], "O89": [4.8, 0.22, 5.76], "O90": [3.67, 6.99, 6.59], "Si91": [9.37, 8.56, 8.81], "Si92": [6.72, 6.18, 1.47], "Si93": [3.33, 3.66, 9.94], "Si94": [0.61, 7.98, 8.66], "Si95": [10.43, 6.18, 2.49], "Si96": [9.82, 11.92, 0.34], "Si97": [11.12, 10.73, 5.34], "Si98": [4.7, 0.16, 7.4], "Si99": [4.22, 3.85, 3.33], "Si100": [2.11, 9.98, 4.02], "Si101": [0.49, 3.26, 6.1], "Si102": [2.05, 1.76, 7.84], "Si103": [0.53, 5.99, 4.7], "Si104": [2.3, 6.34, 10.68], "Si105": [8.12, 3.38, 9.85], "Si106": [1.89, 3.8, 1.45], "Si107": [8.33, 4.56, 3.47], "Si108": [2.34, 7.66, 6.06], "Ni109": [3.42, 4.74, 6.88]}}, "gap_in_hse06_ev": 5.93, "gap_in_r2scan_ev": 4.77, "levels": [{"charges": "+3/+2", "above_valence_edge_in_hse06_ev": 0.35, "below_conduction_edge_in_hse06_ev": 5.58, "above_valence_edge_in_r2scan_ev": -0.39, "notes_on_hse06": ["Here a carrier lies mainly on the film's atoms beyond the defect's first neighbours at charge +3, in a trap that the film has anyway or that the defect made."]}, {"charges": "+2/+1", "above_valence_edge_in_hse06_ev": 2.83, "below_conduction_edge_in_hse06_ev": 3.1, "above_valence_edge_in_r2scan_ev": 2.02}, {"charges": "+1/0", "above_valence_edge_in_hse06_ev": 4.41, "below_conduction_edge_in_hse06_ev": 1.52, "above_valence_edge_in_r2scan_ev": 3.14}], "vertical_levels": [{"from_charge": "+2", "to_charge": "+1", "above_valence_edge_in_hse06_ev": 4.2, "below_conduction_edge_in_hse06_ev": 1.73}, {"from_charge": "+1", "to_charge": "+2", "above_valence_edge_in_hse06_ev": 0.71, "below_conduction_edge_in_hse06_ev": 5.22}, {"from_charge": "0", "to_charge": "+1", "above_valence_edge_in_hse06_ev": 2.91, "below_conduction_edge_in_hse06_ev": 3.03}], "u_by_charge_in_hse06_ev": {"+1": 1.58}, "states_in_hse06": [{"charge": "+3", "unpaired_electrons": 3, "carriers": "some trapped elsewhere in the film", "lowest_of_the_charges_tried_at_fermi_levels": "below 0.35 eV", "formation_energy_in_r2scan_ev": -1.89, "correction_included_in_hse06_ev": 2.0, "bonds_of_the_added_Ni": "O at 1.98, O at 1.98, O at 2.01, O at 2.26 Å", "atoms_with_most_spin": [{"atom": "Ni109", "spin": 1.79}, {"atom": "O37", "spin": 0.78, "from_the_added_atom_angstrom": 6.6, "bonds": "Hf at 2.10, Hf at 2.10 Å"}, {"atom": "O34", "spin": 0.2, "from_the_added_atom_angstrom": 6.3, "bonds": "Hf at 2.09, Hf at 2.10, Hf at 2.29 Å"}], "other_minima": [{"uncorrected_energy_over_this_in_hse06_ev": 0.0, "unpaired_electrons": 1}, {"uncorrected_energy_over_this_in_hse06_ev": 0.7, "unpaired_electrons": 1, "carriers": "on or beside the defect"}], "unpaired_electrons_tried_in_either_method": [1, 3], "starts": {"HSE06": 5, "r²SCAN": 21}, "largest_force_ev_per_angstrom": 0.027, "relaxed_positions_of_atoms_that_moved_over_0.15_angstrom": {"Hf12": [6.51, 10.94, 0.53], "Hf14": [5.66, 2.54, 0.69], "O20": [0.66, 1.16, 8.26], "O23": [1.96, 2.67, 6.38], "O34": [5.98, 0.85, 1.89], "O37": [5.02, 0.82, 10.89], "O43": [5.59, 8.34, 6.36], "O53": [5.98, 0.78, 8.21], "O64": [4.51, 2.37, 4.14], "O72": [1.74, 7.03, 4.63], "O74": [4.26, 4.93, 4.5], "O88": [4.99, 3.77, 2.04], "O90": [3.43, 6.54, 6.44], "Si99": [4.1, 3.72, 3.38], "Ni109": [2.97, 4.65, 5.96]}}, {"charge": "+2", "unpaired_electrons": 2, "carriers": "on or beside the defect", "lowest_of_the_charges_tried_at_fermi_levels": "above 0.35 eV and below 2.83 eV", "formation_energy_in_r2scan_ev": -2.28, "correction_included_in_hse06_ev": 1.04, "bonds_of_the_added_Ni": "O at 1.93, O at 1.97, O at 2.06, O at 2.08, O at 2.32 Å", "atoms_with_most_spin": [{"atom": "Ni109", "spin": 1.75}], "unpaired_electrons_tried_in_either_method": [0, 2], "starts": {"HSE06": 2, "r²SCAN": 15}, "largest_force_ev_per_angstrom": 0.023, "relaxed_positions_of_atoms_that_moved_over_0.15_angstrom": {"O23": [1.87, 2.46, 6.37], "O26": [3.27, 10.89, 4.11], "O40": [1.33, 7.65, 7.29], "O43": [5.57, 8.35, 6.32], "O56": [1.76, 5.37, 0.9], "O57": [2.63, 9.02, 5.5], "O72": [1.75, 6.8, 4.66], "O75": [0.51, 10.2, 4.24], "O90": [3.45, 6.46, 6.36], "Si100": [2.06, 9.83, 4.05], "Si103": [0.31, 6.0, 4.67], "Ni109": [2.77, 5.05, 4.99]}}, {"charge": "+1", "unpaired_electrons": 1, "carriers": "on or beside the defect", "lowest_of_the_charges_tried_at_fermi_levels": "above 2.83 eV and below 4.41 eV", "formation_energy_in_r2scan_ev": -0.26, "correction_included_in_hse06_ev": 0.32, "bonds_of_the_added_Ni": "O at 2.03, O at 2.05, O at 2.21 Å", "atoms_with_most_spin": [{"atom": "Ni109", "spin": 0.99}], "other_minima": [{"uncorrected_energy_over_this_in_hse06_ev": 0.24, "unpaired_electrons": 1}], "unpaired_electrons_tried_in_either_method": [1, 3], "starts": {"HSE06": 2, "r²SCAN": 15}, "largest_force_ev_per_angstrom": 0.037, "relaxed_positions_of_atoms_that_moved_over_0.15_angstrom": {"Hf8": [5.25, 6.51, 5.37], "O41": [2.58, 3.71, 2.83], "O43": [5.65, 8.38, 6.28], "O49": [2.65, 3.0, 0.19], "O57": [2.68, 9.08, 5.55], "O59": [10.95, 6.93, 5.3], "O62": [5.61, 5.15, 7.1], "O83": [2.66, 3.22, 8.51], "O90": [3.55, 6.65, 6.53], "Ni109": [3.61, 4.74, 7.22]}}, {"charge": "0", "unpaired_electrons": 0, "carriers": "on or beside the defect", "lowest_of_the_charges_tried_at_fermi_levels": "above 4.41 eV", "formation_energy_in_r2scan_ev": 2.88, "bonds_of_the_added_Ni": "O at 1.87, O at 2.02, Hf at 2.58 Å", "other_minima": [{"uncorrected_energy_over_this_in_hse06_ev": 0.4, "unpaired_electrons": 2}], "unpaired_electrons_tried_in_either_method": [0, 2], "starts": {"HSE06": 2, "r²SCAN": 15}, "largest_force_ev_per_angstrom": 0.044, "relaxed_positions_of_atoms_that_moved_over_0.15_angstrom": {"Hf8": [5.23, 6.47, 5.41], "O41": [2.56, 3.73, 2.81], "O49": [2.62, 3.01, 0.18], "O52": [4.95, 3.47, 10.12], "O62": [5.64, 5.12, 6.99], "O63": [3.33, 5.37, 9.96], "O83": [2.74, 3.12, 8.54], "O90": [3.7, 7.13, 6.49], "Ni109": [4.17, 4.09, 7.49]}}]}